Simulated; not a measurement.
{"formula": "Sr8GaRh3O16", "space_group": "I-42m", "property": "relaxed structure and formation energy", "method": {"name": "r²SCAN", "program": "dft", "known_error": "On oxides and halides in our tests, it missed measured formation enthalpies by 0.07 eV per atom and volumes by 1% on average. Its competing phases and elements may have used any of our builds. Put on one zero, their energies agreed within 0.13 meV per atom in nine of ten, but about one magnetic run in fifty ended in another state."}, "notes": ["A learned potential took the relaxation's first steps, and DFT finished it. No distortion of lower symmetry was looked for, except any that an order of spins or orbitals brings, so the crystal may be unstable against one.", "The hull is built from a list of measured and predicted phases of these elements, in the same method. Most of those were relaxed by a learned potential and then loosely by DFT, which in a few left the potential's cell as it was.", "In our tests the cohesive energies of 22 transition metals missed by 0.4 eV per atom on average, and a compound carries its elements' errors in proportion.", "The states at the Fermi level are averaged over about 0.1 eV.", "A label such as Sr1 counts that element's sites, in the structure's order.", "Our list of phases has no other structure of this formula, so none was compared.", "Without a U, r²SCAN can turn an insulating oxide or halide with moments into a metal.", "The calculation leaves out spin–orbit coupling, which is strong on Rh, and can change or remove the moments, and with them the order and any gap.", "r²SCAN can give a metal moments that are too large, or that the real one lacks, and can choose the wrong order."], "caution": "Some of these results are doubtful; see the notes after them.", "values": {"formation_energy_eV_per_atom": -2.308, "energy_above_hull_meV_per_atom": 0, "cohesive_energy_eV_per_atom": 5.13, "band_gap_eV": 0.0, "states_at_fermi_level_per_eV_per_atom": 0.38, "unenhanced_sommerfeld_coefficient_mJ_per_K2_per_mol_of_atoms": 0.88, "density_g_per_cm3": 5.81, "volume_Å3_per_atom": 13.63, "magnetic_order": "antiferromagnetic", "kind_of_order_is_decided_in_this_method": false, "net_moment_μB_per_formula_unit": 0.0, "dimensions_of_bonding": 3, "is_polar": false, "nearest_neighbours_Å": {"Rh–O": 1.93, "Ga–O": 1.95, "Sr–O": 2.45}, "neighbours": {"Sr1": "7 O (1 at 2.45, 2 at 2.49 and 4 at 2.75 Å) [2 more O at 2.99 Å]", "Sr2": "9 O at 2.45 to 2.96 Å", "Sr3": "9 O (1 at 2.49, 4 at 2.65 and 4 at 2.75 Å)", "Ga": "6 O (4 at 1.95 and 2 at 1.97 Å) [GaO₆ octahedron]", "Rh1": "6 O (4 at 1.93 and 2 at 2.00 Å) [RhO₆ octahedron]", "Rh2": "6 O (4 at 1.97 and 2 at 2.05 Å) [RhO₆ octahedron]", "O1": "1 Ga at 1.97 Å and 5 Sr (1 at 2.45 and 4 at 2.75 Å)", "O2": "1 Rh at 2.00 Å and 5 Sr (1 at 2.45 and 4 at 2.75 Å)", "O3": "1 Rh at 2.05 Å and 5 Sr (1 at 2.49 and 4 at 2.75 Å)", "O4": "2 Rh at 1.97 Å (160° apart) and 4 Sr (2 at 2.47 to 2.49 and 2 at 2.96 to 2.99 Å)", "O5": "1 Rh at 1.93 Å, 1 Ga at 1.95 Å (Rh–O–Ga 180°) and 4 Sr at 2.65 Å"}, "shortest_distances_of_other_pairs_Å": {"Sr–Ga": 3.28, "Sr–Rh": 3.28, "Sr–Sr": 3.6, "Ga–Rh": 3.88, "Rh–Rh": 3.88}, "lowest_mixture_of_other_formulas": [{"formula": "Sr2RhO4", "space_group": "I4_1/acd", "share_of_atoms": 0.656, "formation_energy_eV_per_atom": -2.217, "structure_is_from": "the Materials Project"}, {"formula": "Sr4RhO6", "space_group": "R-3c", "share_of_atoms": 0.147, "formation_energy_eV_per_atom": -2.512, "structure_is_from": "the Materials Project"}, {"formula": "Sr3Ga4O9", "space_group": "P-1", "share_of_atoms": 0.143, "formation_energy_eV_per_atom": -2.548, "structure_is_from": "the Materials Project"}, {"formula": "SrO2", "space_group": "C2/c", "share_of_atoms": 0.054, "formation_energy_eV_per_atom": -2.097, "structure_is_from": "OQMD"}], "energy_above_that_mixture_meV_per_atom": -7}, "structure": {"cell": {"a": 5.486, "c": 25.354}, "sites": [["Sr", "4e", 0, 0, 0.1744], ["Sr", "4e", 0, 0, 0.3242], ["Sr", "8h", 0, 0.5, 0.0709], ["Ga", "2a", 0, 0, 0], ["Rh", "2b", 0, 0, 0.5], ["Rh", "4d", 0, 0.5, 0.25], ["O", "4e", 0, 0, 0.0778], ["O", "4e", 0, 0, 0.421], ["O", "8h", 0, 0.5, 0.1691], ["O", "8i", 0.2052, 0.2052, 0.2498], ["O", "8i", 0.2485, 0.2485, 0.5]], "relaxed_in": "r²SCAN", "before_relaxation": {"source": "a guess, made by putting other elements into another crystal's structure, and relaxing or resizing it with learned potentials", "space_group": "I-42m", "cell": {"a": 5.47, "c": 25.458}, "sites": [["Sr", "4e", 0, 0, 0.1738], ["Sr", "4e", 0, 0, 0.325], ["Sr", "8h", 0, 0.5, 0.0706], ["Ga", "2a", 0, 0, 0], ["Rh", "2b", 0, 0, 0.5], ["Rh", "4d", 0, 0.5, 0.25], ["O", "4e", 0, 0, 0.0782], ["O", "4e", 0, 0, 0.4208], ["O", "8h", 0, 0.5, 0.1694], ["O", "8i", 0.203, 0.203, 0.2497], ["O", "8i", 0.2493, 0.2493, 0.5]]}}, "notes_on_the_results": {"notes": ["Through its 7 O, Sr1 shares faces with 2 Sr, edges with 7 Sr and 4 Rh, and corners with 4 Sr and 1 Ga. Through its 9 O, Sr2 shares faces with 2 Sr and 4 Rh, edges with 7 Sr, and corners with 8 Sr and 1 Rh. Through its 9 O, Sr3 shares faces with 5 Sr, 2 Ga and 2 Rh, edges with 4 Sr, and corners with 8 Sr and 1 Rh. Through its 6 O, Ga shares faces with 8 Sr, and corners with 2 Sr and 4 Rh. Through its 6 O, Rh1 shares faces with 8 Sr, and corners with 2 Sr and 4 Ga. Through its 6 O, Rh2 shares faces with 4 Sr, edges with 4 Sr, and corners with 2 Sr and 4 Rh (Rh–O–Rh 160°).", "The formation energy is relative to fcc Sr (ferromagnetic in r²SCAN, unlike the real metal; the moments lower that metal by about 8 meV per Sr atom), α-Ga, fcc Rh and O₂ molecules.", "The SrO₂ in the mixture lies 9 meV per atom below a measured form, which is in space group I4/mmm (COD 1010114).", "The relaxed crystal is itself among the listed phases, one built by analogy with a form of Sr₈Rh₃RuO₁₆.", "The magnetic order is undecided, since the lowest states are too close to rank with confidence.", "In its magnetic order, a distortion strains the crystal by up to 0.3% and shifts atoms by up to 0.01 Å, which is averaged out in the structure that is given. Before that averaging, Rh1 has 6 O (2 at 1.91, 2 at 1.95 and 2 at 2.00 Å)."]}, "run_times": {"relaxation_and_ground_state": ["The learned potential PET-MAD, first guess at the structure, which DFT may not use (28 atoms): 9 s on 4 vCPUs (Intel Xeon).", "r²SCAN single point, 2 runs (28 atoms): 24 s (72 k-points, light settings) and 35 s (25 k-points, spin-polarised) on 4 vCPUs (AMD EPYC).", "r²SCAN single point, 17 runs (spin-polarised): from 14 s (28 atoms, 64 k-points, light settings) to 6.8 min (56 atoms, 196 k-points) on 16 vCPUs (AMD EPYC), summing to 26 min.", "r²SCAN relaxation, 5 runs (spin-polarised): from 56 s (28 atoms, 100 k-points, 5 steps) to 11 min (56 atoms, 196 k-points, 6 steps) on 16 vCPUs (AMD EPYC), summing to 21 min.", "r²SCAN single point, 2 runs (spin-polarised, light settings): 55 s (28 atoms, 72 k-points) and 27 min (56 atoms, 36 k-points) on 16 vCPUs (AMD EPYC).", "r²SCAN single point with band energies (56 atoms, 196 k-points, bands at 68 k-points, spin-polarised): 5.9 min on 16 vCPUs (AMD EPYC).", "Together these used 22 vCPU-hours."]}}